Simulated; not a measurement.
{"formula": "Ca8CuIn2", "space_group": "C2/m", "property": "optical response and colour of a metal", "method": {"name": "r²SCAN", "program": "dft", "known_error": "In our tests on 21 metals, its reflectance near 633 nm missed the measured one by 4 percentage points in the median, but by 19 to 28 in copper, TiN and AuAl₂, and in an earlier test by 38 in VN."}, "notes": ["The spectrum is that of independent particles, without local fields or spin–orbit coupling. The free electrons' damping isn't calculated, but taken as 0.1 eV. The transitions between bands are smeared by 0.1 eV, and their lifetimes, which would smooth peaks and dips, are left out.", "A reflectance is a flat surface's at normal incidence, and the colour is that of its mirror reflection in daylight. They and ε are means over polarisations. The film is free-standing and has that mean ε, and the sunlight is AM1.5G. The sphere is far smaller than the wavelength, and a value for a range is a mean over photon energy.", "The lowest plasmon is taken as the first energy at which ε₁ rises through zero with an ε₂ under 2, or under 5 if that zero is sharp. The strongest peak of energy loss can lie far higher. Over 8 eV ε₁ often grazes zero, so the plasmon can be many eV wide, and another zero could have counted. Its energy hasn't been tested against measurement."], "values": {"unscreened_plasma_energy_of_free_electrons_eV": 1.99, "least_unscreened_plasma_energy_over_polarisations_eV": 1.73, "polarisation_of_plasmon_and_onset": "in the direction in which the crystal conducts best", "lowest_plasmon_eV": 10.11, "interband_onset_eV": null, "reflectance_percent": {"450 nm": 54, "550 nm": 55, "633 nm": 59, "650 nm": 60}, "permittivity_at_633_nm": {"ε1": -6.5, "ε2": 11}, "interband_ε2": {"0.5 eV": 50, "0.75 eV": 40, "1 eV": 31, "1.25 eV": 25, "1.5 eV": 19, "2 eV": 10, "3 eV": 5.0, "5 eV": 3.4}, "plasmonic_quality_−ε1/ε2_at_633_nm": 0.59, "colour_CIELAB": {"L*": 79, "a*": 1, "b*": 1, "C*": 1}, "sunlight_absorbed_by_an_opaque_piece_percent": 41, "daylight_through_a_10_nm_film_percent": 39, "width_of_hyperbolic_range_eV": 0.0, "absorption_of_a_small_sphere_in_water_um2_per_um3": {"400 to 700 nm": 34, "700 to 1350 nm": 6.6}, "mean_interband_ε2_from_800_to_2500_nm": 32}, "structure": {"cell": {"a": 18.853, "b": 5.433, "c": 7.342, "beta": 109}, "sites": [["Ca", "4i", 0.0964, 0, 0.4326], ["Ca", "4i", 0.1558, 0, 0.9536], ["Ca", "4i", 0.2943, 0, 0.7069], ["Ca", "4i", 0.4773, 0, 0.2126], ["Cu", "2a", 0, 0, 0], ["In", "4i", 0.3199, 0, 0.2956]], "relaxed_in": "r²SCAN", "starting_structure": "a calculated one from the Alexandria database"}, "ground_state": {"method": "r²SCAN", "program": "dft", "energy_above_hull_meV_per_atom": 46, "magnetic_order": "none"}, "notes_on_the_results": {"notes": ["The free electrons' plasma energy is 1.99 eV (2.2 at 25° from c, 2.0 along b and 1.7 at 44° from a). The plasmon is given for light polarised in the direction in which the crystal conducts best. That polarisation's ε₁ first rises through zero at 4.59 eV, but with an ε₂ of 3.0 that is too damped to count as a plasmon. With such a loss a zero counts only if its width is under a fifth of its energy, and this one's width is 4.18 eV. The lowest zero that is sharp, or has little loss, is the plasmon at 10.11 eV.", "For light polarised in the direction in which the crystal conducts best, the ε₂ of the transitions between bands is already over 1 at 0.3 eV, the lowest energy that is looked at, so no onset is given. A clear window, in which it stays under 1 just above the plasmon, is looked for only where the plasmon lies under 5 eV.", "At 633 nm, by axis, ε is −9.2 + 11i at 30° from a, −5.7 + 12i at 11° from c and −4.5 + 9.2i along b. Depending on the polarisation, the reflectance runs from 54 to 64%, a contrast of 10 points.", "The absorption of a small sphere of it in water has no strong, clear peak between 0.5 and 5 eV, but rises to 82 μm² per μm³ by 5 eV. The sphere's plasmon needs ε₁ near −3.5 and a small ε₂.", "From 4.58 eV to 5.20 eV, ε₁ is negative for one polarisation and positive for another, and that is the widest of several such stretches. But to count as hyperbolic it has to be larger in size than ε₂ in both, and no such range is 0.05 eV wide. Within that stretch it comes nearest at 4.80 eV, where ε is −0.83 + 3.0i at 54° from c and 0.48 + 3.2i at 35° from a."]}, "run_times": {"this_property": ["r²SCAN single point with independent-particle optics (11 atoms, 200 k-points, 100-point k-mesh for the optics, 199 bands, k·p interpolation between the k-points): 53 s on 16 vCPUs (AMD EPYC)."]}}